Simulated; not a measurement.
{"formula": "C5H6Cl2HgI2N2", "space_group": "P-1", "property": "electric field gradients and quadrupole couplings", "method": {"name": "r²SCAN+rVV10", "program": "dft", "known_error": "These runs use's own PAW data, which differ from the ground state's."}, "notes": ["The gradients are for atoms at rest. Vzz is the tensor's principal value of largest size. A coupling is the size of eQVzz/h, for the isotope's tabulated quadrupole moment Q (Stone, IAEA, INDC(NDS)-0833, 2021). A site's number counts its element's sites in the structure's order.", "Spin–orbit coupling is left out, which can move the gradients at and beside Hg and I. In our tests it moved some heavy elements' by next to nothing, and Bi's in Bi₂Se₃ by over half.", "We haven't compared a gradient at Hg with measurement, so the known error doesn't cover it.", "Our tests had no ²H, and no ¹⁴N in a molecule. Where water or a CH₃, NH₃ or NH₄ group turns, a measured coupling is an average, and can be far smaller.", "The remaining notes are on the crystal's structure and ground state.", "In a crystal of molecules, the gap in r²SCAN+rVV10 was typically 35 to 45% narrower than by G₀W₀ in our tests.", "With spin–orbit coupling a gap in r²SCAN+rVV10 is usually too narrow, so it needn't be nearer the real one than the gap without."], "caution": "Some of these results are doubtful; see the notes after them.", "values": {"sites": {"Hg": {"Vzz_1e21_V_per_m2": -53.9, "asymmetry": 0.93, "Vzz_axis": "towards a neighbouring C", "isotope": "201Hg", "quadrupole_coupling_size_MHz": 504, "highest_NQR_line_MHz": 286}, "C1": {"Vzz_1e21_V_per_m2": 4.15, "asymmetry": 0.09}, "C2": {"Vzz_1e21_V_per_m2": 2.73, "asymmetry": 0.24}, "C3": {"Vzz_1e21_V_per_m2": -2.57, "asymmetry": 0.18}, "C4": {"Vzz_1e21_V_per_m2": 2.71, "asymmetry": 0.25}, "C5": {"Vzz_1e21_V_per_m2": 4.25, "asymmetry": 0.02}, "N1": {"Vzz_1e21_V_per_m2": -5.06, "asymmetry": 0.28, "isotope": "14N", "quadrupole_coupling_size_MHz": 2.5, "highest_NQR_line_MHz": 2.05}, "N2": {"Vzz_1e21_V_per_m2": -4.88, "asymmetry": 0.34, "isotope": "14N", "quadrupole_coupling_size_MHz": 2.41, "highest_NQR_line_MHz": 2.01}, "H1": {"Vzz_1e21_V_per_m2": 2.59, "asymmetry": 0.08, "isotope": "2H", "quadrupole_coupling_size_MHz": 0.179, "highest_NQR_line_MHz": 0.138}, "H2": {"Vzz_1e21_V_per_m2": 2.6, "asymmetry": 0.08, "isotope": "2H", "quadrupole_coupling_size_MHz": 0.179, "highest_NQR_line_MHz": 0.138}, "H3": {"Vzz_1e21_V_per_m2": 2.58, "asymmetry": 0.1, "isotope": "2H", "quadrupole_coupling_size_MHz": 0.179, "highest_NQR_line_MHz": 0.139}, "H4": {"Vzz_1e21_V_per_m2": 2.63, "asymmetry": 0.1, "isotope": "2H", "quadrupole_coupling_size_MHz": 0.182, "highest_NQR_line_MHz": 0.141}, "H5": {"Vzz_1e21_V_per_m2": 2.65, "asymmetry": 0.09, "isotope": "2H", "quadrupole_coupling_size_MHz": 0.183, "highest_NQR_line_MHz": 0.141}, "H6": {"Vzz_1e21_V_per_m2": 2.57, "asymmetry": 0.09, "isotope": "2H", "quadrupole_coupling_size_MHz": 0.178, "highest_NQR_line_MHz": 0.137}, "I1": {"Vzz_1e21_V_per_m2": 55.3, "asymmetry": 0.06, "isotope": "127I", "quadrupole_coupling_size_MHz": 919, "highest_NQR_line_MHz": 276}, "I2": {"Vzz_1e21_V_per_m2": 38.7, "asymmetry": 0.53, "isotope": "127I", "quadrupole_coupling_size_MHz": 644, "highest_NQR_line_MHz": 184}, "Cl1": {"Vzz_1e21_V_per_m2": 38.2, "asymmetry": 0.08, "isotope": "35Cl", "quadrupole_coupling_size_MHz": 75.5, "highest_NQR_line_MHz": 37.8}, "Cl2": {"Vzz_1e21_V_per_m2": 38.4, "asymmetry": 0.07, "isotope": "35Cl", "quadrupole_coupling_size_MHz": 75.9, "highest_NQR_line_MHz": 38.0}}}, "structure": {"cell": {"a": 6.959, "b": 8.599, "c": 11.004, "alpha": 66.56, "beta": 81.01, "gamma": 79.33}, "sites": [["Hg", "2i", 0.2407, 0.1464, 0.4935], ["C", "2i", 0.2105, 0.1233, 0.1808], ["C", "2i", 0.2536, 0.4325, 0.0694], ["C", "2i", 0.2608, 0.3168, 0.2896], ["C", "2i", 0.276, 0.558, 0.1099], ["C", "2i", 0.3091, 0.5739, 0.3278], ["N", "2i", 0.2447, 0.2848, 0.1814], ["N", "2i", 0.2806, 0.484, 0.2459], ["H", "2i", 0.0608, 0.134, 0.1575], ["H", "2i", 0.2011, 0.6881, 0.3084], ["H", "2i", 0.2317, 0.0246, 0.279], ["H", "2i", 0.2877, 0.4896, 0.4318], ["H", "2i", 0.3152, 0.091, 0.107], ["H", "2i", 0.4572, 0.6086, 0.3058], ["I", "2i", 0.2198, 0.1778, 0.7323], ["I", "2i", 0.2488, 0.7904, 0.5655], ["Cl", "2i", 0.2304, 0.4454, 0.9155], ["Cl", "2i", 0.2849, 0.7672, 0.0169]], "relaxed_in": "r²SCAN+rVV10", "starting_structure": "a measured one from the Crystallography Open Database"}, "ground_state": {"method": "r²SCAN+rVV10", "program": "dft", "energy_above_hull_meV_per_atom": 312, "magnetic_order": "none"}, "notes_on_the_results": {"notes": ["Where the asymmetry is near 1, Vzz's sign and axis say little."]}, "run_times": {"this_property": ["r²SCAN+rVV10 single point with electric field gradients (36 atoms, 72 k-points): 2.7 min on 4 vCPUs (Intel Xeon)."]}}